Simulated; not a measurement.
{"formula": "In2GaCrO6", "space_group": "R3", "property": "magnetic ground state among collinear orders", "method": {"name": "r²SCAN+U (U = 1 eV on Cr)", "program": "dft", "known_error": "On oxides and halides with a U in our tests, it told rightly whether a magnet has a net moment or is an antiferromagnet in 158 of 184, missed measured ordered moments by 0.3 μB on average, and gave an order to 10 of 11 that really have none. Its competing phases and elements may have used one too. Put on one zero, their energies agreed within 0.13 meV per atom in nine of ten, but about one magnetic run in fifty ended in another state."}, "notes": ["The moments are spins alone, and a site's is that within a sphere whose radius is about 0.4 of its atom's shortest bond.", "In our tests on oxides, the gap in r²SCAN with a U missed measured ones by 0.5 eV on average, and was about as often too wide as too narrow."], "caution": "Some of these results are doubtful; see the notes after them.", "values": {"magnetic_order": "ferromagnetic", "kind_of_order_is_decided_in_this_method": false, "net_moment_μB_per_formula_unit": 3.0, "magnetisation_T": 0.32, "site_moments_μB": {"Cr": 2.45}, "list_of_orders": [{"order": "parallel spins", "energy_meV_per_magnetic_atom": 0}, {"order": "spins opposed in 2/3 of the Cr–Cr pairs at 5.26 Å and 1/3 at 5.51 Å", "energy_meV_per_magnetic_atom": 0.1}, {"order": "spins opposed in 2/3 of the Cr–Cr pairs at 5.26 Å and 2/3 at 5.51 Å", "energy_meV_per_magnetic_atom": 0.6}, {"order": "spins opposed in 1/3 of the Cr–Cr pairs at 5.26 Å and 5/6 at 5.51 Å", "energy_meV_per_magnetic_atom": 1.2}]}, "structure": {"cell": {"a": 5.255, "c": 13.786}, "sites": [["In", "3a", 0, 0, 0], ["In", "3a", 0, 0, 0.4978], ["Ga", "3a", 0, 0, 0.2161], ["Cr", "3a", 0, 0, 0.7119], ["O", "9b", 0.0552, 0.3496, 0.2835], ["O", "9b", 0.0565, 0.7057, 0.784]], "relaxed_in": "r²SCAN+U (U = 1 eV on Cr)", "starting_structure": "a calculated one from the Alexandria database"}, "ground_state": {"method": "r²SCAN+U", "program": "dft", "energy_above_hull_meV_per_atom": 45}, "notes_on_the_results": {"notes": ["By their coarse meshes of k-points, the list's energies can be several meV off.", "The magnetic order is undecided, since the lowest states are too close to rank with confidence. One of them has opposed spins and no net moment, and the values are for another.", "This is the lowest state found from six collinear starts. The list's distances and energies, per Cr, are from rougher runs with fewer k-points, on the structure relaxed from parallel spins. With the full k-points, and relaxed only where that promised a gain, the best other state lies 0.1 meV per Cr higher. The gap depends on the order: in r²SCAN+U and on the same k-points, another state, with opposed spins and no net moment, has a gap that is 0.15 eV wider. The list leaves out further states, from +1.7 up."]}}